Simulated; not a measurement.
{"formula": "K2USnO6", "space_group": "Fm-3m", "property": "refractive index and optical absorption", "method": {"name": "r²SCAN by independent particles, moved to HSE06's gap, without excitons, local fields, phonons or spin–orbit coupling", "program": "dft", "known_error": "In our tests on 54 crystals with direct gaps over 1.2 eV, it missed the refractive index measured below the gap by 3% on average, while Abbe numbers were about a quarter too high, and absorption near the edge was often only half the measured."}, "notes": ["With an empty 5f shell, the real absorption can begin far under HSE06's gap. UO₃'s begins about 1 eV under it (Wei et al., Chem. Sci. 16, 6744, 2025), and uranyl salts absorb from 2.5 eV (Skrodzki et al., Sci. Rep. 8, 11629, 2018), though our HSE06 gives UO₂F₂ a gap of 5.0 eV. If p, d or f levels of uranium form a band edge, spin–orbit coupling mixes them, which can brighten a weak or forbidden transition, though not one that parity forbids. r²SCAN misplaces the f levels of uranium, so the transitions from or to them are unreliable.", "The onsets share the error of HSE06's gap. In our three tests on gaps that end in an empty f level, HSE06 without spin–orbit coupling lay 0 to 1.1 eV above the measured optical gap.", "The remaining notes are on the crystal's structure and ground state.", "Where empty 5f levels set the gap, that in r²SCAN can be far narrower than a hybrid functional's, and we haven't tested it against measurement.", "With spin–orbit coupling a gap in r²SCAN is usually too narrow, so it needn't be nearer the real one than the gap without."], "caution": "Some of these results are doubtful; see the notes after them.", "structure": {"cell": {"a": 8.301}, "sites": [["K", "8c", 0.25, 0.25, 0.25], ["U", "4a", 0, 0, 0], ["Sn", "4b", 0.5, 0.5, 0.5], ["O", "24e", 0.2506, 0, 0]], "relaxed_in": "r²SCAN", "starting_structure": "a calculated one from the Alexandria database"}, "values": {"refractive_index_at_long_wavelengths": 1.98, "electronic_permittivity": 3.94, "refractive_index_at_589_nm": 2.04, "abbe_number": 25, "onset_of_direct_absorption_at_1_per_μm_eV": 4.47, "onset_above_band_gap_eV": 0.69, "onset_of_direct_absorption_at_10_per_μm_eV": 4.51, "direct_absorption_at_589_nm_per_μm": 0, "efficiency_of_an_ideal_solar_cell_0.5_μm_thick_by_direct_absorption_percent": 0.0}, "ground_state": {"method": "r²SCAN", "program": "dft", "energy_above_hull_meV_per_atom": 0, "magnetic_order": "none"}, "notes_on_the_results": {"notes": ["Every transition is moved up by 1.55 eV, which makes the least direct gap 3.79 eV, as in HSE06. That is also its band gap.", "The transition across r²SCAN's least direct gap, at Γ, is forbidden or nearly so: its Kane energy 2|p|²/m is under 0.01 eV. The first transition at that point whose mean Kane energy is 1 eV or more lies 0.84 eV higher.", "Direct absorption that is under 1 per μm, but can still matter in a thick piece, begins at the least direct gap of 3.79 eV.", "Up to 11 eV, the mean ε₂, smoothed by 0.1 eV, has 5 peaks, of which the lowest in energy and the most prominent are 4.6 at 4.6 eV, 2.6 at 5.1 eV, 6.6 at 7.1 eV and 2.8 at 8.4 eV.", "Spin–orbit coupling, which is left out, narrows the least direct gap by 0.37 eV, and may move the onsets by as much."]}, "run_times": {"this_property": ["HSE06 single point with band energies (10 atoms, 4×4×4 k-mesh, bands at 1 k-point): 17 s on 16 vCPUs (AMD EPYC).", "r²SCAN single point with independent-particle optics (10 atoms, 5×5×5 k-mesh, 84 bands, k·p interpolation between the k-points): 27 s on 4 vCPUs (Intel Xeon).", "r²SCAN single point with independent-particle optics (10 atoms, 5×5×5 k-mesh, 1 k-point for the optics, 27 empty bands): 10 s on 4 vCPUs (Intel Xeon).", "Together these used 7.0 vCPU-minutes."]}}